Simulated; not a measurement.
{"formula": "Mg5ZnIn6", "space_group": "Immm", "property": "plasma frequency and Fermi velocity", "method": {"name": "r²SCAN", "program": "The DFT code and BoltzTraP2 26.3.1", "known_error": "In our tests on 28 metals, its plasma frequencies missed the measured ones by 13% in the median and were mostly too high, most of all in the magnets Fe and FeSn, at 1.7 and 2.6 times the measured."}, "notes": ["BoltzTraP2 interpolated the bands from 6581 irreducible k-points. The sums over the Fermi surface are at 300 K, without spin–orbit coupling. The plasma frequency is Drude's, unscreened. All electrons are taken to have one mean free path λ, which isn't calculated. Correlations that make electrons heavier are left out."], "structure": {"cell": {"a": 4.484, "b": 8.768, "c": 13.568}, "sites": [["Mg", "2a", 0, 0, 0], ["Mg", "4i", 0, 0, 0.3441], ["Mg", "4j", 0.5, 0, 0.1699], ["Zn", "2d", 0.5, 0, 0.5], ["In", "4h", 0, 0.2523, 0.5], ["In", "8l", 0, 0.2503, 0.166]], "relaxed_in": "r²SCAN", "starting_structure": "a calculated one from the Alexandria database"}, "values": {"plasma_frequency_eV": 8.26, "rms_fermi_velocity_1e5_m_per_s": 12.7, "resistivity_times_mean_free_path_1e-16_ohm_m2": 9.59, "lowest_plasma_frequency_eV": 7.65, "highest_plasma_frequency_eV": 8.58, "resistivity_times_mean_free_path_along_best_axis_1e-16_ohm_m2": 8.97, "resistivity_times_mean_free_path_along_worst_axis_1e-16_ohm_m2": 11.0}, "ground_state": {"method": "r²SCAN", "program": "dft", "energy_above_hull_meV_per_atom": 35, "magnetic_order": "none"}, "notes_on_the_results": {"notes": ["The plasma frequency is 8.58 eV along a, 8.52 along c and 7.65 along b, with a root mean square of 8.26. On their own k-mesh, these sums have 0.36 states per eV and atom at the Fermi level.", "The resistivity times λ is 8.97 × 10⁻¹⁶ Ω m² along a, 9.04 along c and 11.0 along b, with a harmonic mean of 9.59."]}, "run_times": {"this_property": ["r²SCAN single point with band energies, 15 runs (12 atoms, 189 k-points): from 9 s (bands at 60 k-points) to 65 s (bands at 1,645 k-points) on 16 vCPUs (AMD EPYC), summing to 9.1 min.", "BoltzTraP2, band interpolation and Boltzmann transport, 5 runs (12 atoms): from 19 s (8 bands, 60 irreducible k-points) to 63 s (9 bands, 2,349 irreducible k-points) on 4 vCPUs (AMD EPYC), summing to 2.5 min.", "BoltzTraP2, band interpolation and Boltzmann transport (12 atoms, 9 bands, 6,581 irreducible k-points): 3.3 min on 32 vCPUs (AMD EPYC).", "Together these used 4.3 vCPU-hours."]}}